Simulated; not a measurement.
{"formula": "Cs2SrPa2S7", "space_group": "I4/mmm", "property": "band gap", "method": {"name": "HSE06, without phonons or spin–orbit coupling, but for the values that name the coupling", "program": "dft", "known_error": "In our three tests on gaps that end in an empty f level, HSE06 without spin–orbit coupling lay 0 to 1.1 eV above the measured optical gap."}, "notes": ["The change that spin–orbit coupling makes to the gap is from HSE06 made self-consistent with it.", "Coordinates of k are in the reciprocal axes of the conventional cell.", "The remaining notes are on the crystal's structure and ground state.", "Few compounds of Pa have been made, so a missing competing phase is likelier than usual."], "values": {"band_gap_eV": 2.09, "gap_type": "indirect", "valence_top_at": "zone-boundary point k = (0.5, 0.5, 0)", "conduction_bottom_at": "Γ", "least_direct_gap_eV": 2.38, "least_direct_gap_at": "zone-boundary point k = (0.5, 0, 0.5)", "band_gap_with_spin_orbit_eV": 2.03, "least_direct_gap_with_spin_orbit_eV": 2.26}, "structure": {"cell": {"a": 5.247, "c": 27.353}, "sites": [["Cs", "4e", 0, 0, 0.1853], ["Sr", "2a", 0, 0, 0], ["Pa", "4e", 0, 0, 0.4049], ["S", "2b", 0, 0, 0.5], ["S", "4e", 0, 0, 0.314], ["S", "8g", 0, 0.5, 0.082]], "relaxed_in": "r²SCAN+rVV10", "starting_structure": "a calculated one from the Alexandria database"}, "ground_state": {"method": "r²SCAN+rVV10", "program": "dft", "energy_above_hull_meV_per_atom": 84, "band_gap_eV": 1.61, "band_gap_with_spin_orbit_eV": 1.41, "magnetic_order": "none"}, "run_times": {"this_property": ["HSE06 single point with band energies, 2 runs (12 atoms, 25 k-points): 62 s (bands at 2 k-points) and 1.8 min (bands at 5 k-points) on 16 vCPUs (Intel Xeon).", "HSE06+SOC single point with band energies (12 atoms, 25 k-points, bands at 2 k-points): 4.6 min on 32 vCPUs (Intel Xeon).", "Together these used 3.2 vCPU-hours."]}}